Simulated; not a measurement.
{"formula": "Cu3SnO4", "space_group": "Cm", "property": "band gap", "method": {"name": "HSE06, without phonons or spin–orbit coupling", "program": "dft", "known_error": "In our tests HSE06 left no gap in two magnets that are measured to have one of about 1 eV or more."}, "notes": ["The calculation keeps the crystal's symmetry, so it could miss a gap that needs orbitals or charges to order, or atoms to pair.", "The remaining notes are on the crystal's structure and ground state.", "r²SCAN binds monovalent Cu in oxides too weakly against divalent Cu and the metal, by about 0.1 eV for each Cu atom in our test against measurement. So it makes Cu₂O unstable against CuO and Cu, though the real one is stable.", "Without a U, r²SCAN can turn an insulating oxide or halide with moments into a metal.", "r²SCAN can give a metal moments that are too large, or that the real one lacks, and can choose the wrong order."], "caution": "The crystal's structure or ground state is in some doubt; see the notes after the results.", "values": {"band_gap_eV": 0.0, "sizes_of_the_largest_moments_within_atomic_spheres_μB": {"Cu": 0.39}}, "structure": {"cell": {"a": 6.558, "b": 6.543, "c": 5.63, "beta": 123.13}, "sites": [["Cu", "2a", 0, 0, 0], ["Cu", "4b", 0.0386, 0.2155, 0.6288], ["Sn", "2a", 0.5965, 0, 0.1827], ["O", "2a", 0.5002, 0, 0.4565], ["O", "2a", 0.9584, 0, 0.3448], ["O", "4b", 0.4524, 0.2247, 0.9046]], "relaxed_in": "r²SCAN", "starting_structure": "a guess, made by putting other elements into a known structure and scaling its cell"}, "ground_state": {"method": "r²SCAN", "program": "dft", "energy_above_hull_meV_per_atom": 270, "band_gap_eV": 0.0, "band_gap_with_spin_orbit_eV": 0.0, "magnetic_order": "ferromagnetic", "kind_of_order_is_decided_in_this_method": false}, "notes_on_the_results": {"notes": ["The valence and conduction bands overlap, by at least 0.53 eV.", "Neither spin has a gap at the Fermi level in HSE06.", "The remaining notes are on the crystal's structure and ground state.", "The crystal's relaxation began in space group I-42m with 8 atoms in the primitive cell, and didn't keep that symmetry.", "The magnetic order is undecided, since the lowest states are too close to rank with confidence."]}, "run_times": {"this_property": ["HSE06 single point with band energies, 2 runs (8 atoms, 128 k-points, bands at 6 k-points, spin-polarised): 3.3 min each on 16 vCPUs (AMD EPYC).", "PBEsol+U single point, 2 runs (8 atoms, 32 k-points, spin-polarised): 7 to 8 s each on 4 vCPUs (AMD EPYC).", "PBEsol+U search for the lowest filling of the orbitals (8 atoms, 32 k-points, spin-polarised, light settings): 9 s on 4 vCPUs (AMD EPYC).", "Together these used 1.8 vCPU-hours."]}}